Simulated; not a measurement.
{"fragment": "H", "formula": "H", "covered_by": "acac*, 4 in the cell, or 2.5 a nm²", "abbreviations": {"acac": "acetylacetonate, C5H7O2"}, "face": "RuAl(100)", "about": "Part of a network of reactions for the thermal atomic layer deposition of RuAl on itself. The slab was cut from the crystal at rev-vdW-DF2's lattice (a = 2.993 Å), and is 8.8 Å thick, with its lowest 57% of atoms held and Al outermost. In rev-vdW-DF2 it had the lowest surface energy of 8 endings of 5 low-index faces that aren't polar, each in its smallest cell, at chemical potentials midway between those of the film's equilibria with its two neighbouring solids. In rev-vdW-DF2's tests of this slab with Cl, CO and an adatom, a finer k-mesh than the energies' moved an energy of adsorption by up to 0.02 eV (0.9%), a wider cell (where the site was the same) by 0.02 eV (0.9%), and more held layers by 0.02 eV (1.2%), where the percentages are of those energies' mean size.", "method": "Plane-wave PAW DFT in our DFT code. rev-vdW-DF2 made the structures and vibrations, from starts that learned potentials proposed, and r²SCAN+rVV10, optB88-vdW and RPBE are single points on those structures. optB88-vdW is close kin to rev-vdW-DF2, so their agreement shows little. RPBE has no dispersion, so it binds large fragments too weakly, to the slab and to each other. A star marks what is adsorbed. Energies are electronic, with no zero-point energy unless they say so. PET-MAD ran with D3 dispersion. The slab is Al72Ru54, with its lowest 72 atoms held, in a cell of 1.61 nm² by 27.5 Å, with a dipole correction. Its k-mesh is 2×2 shifted for structures and 3×3 for energies, which are extrapolated from a Gaussian smearing of 0.2 eV. Each energy had a search for lower electronic states. rev-vdW-DF2's also tested for a magnet, and the other methods have spin only where it found one. In a bond or a structure the slab's atoms are marked (s) and the layer's (l), and z is from the slab's highest atom under the layer alone. Atoms count as bonded within 1.22 times the sum of their covalent radii plus 0.1 Å, and hollows of different stacking aren't told apart. Wavenumbers are with the slab held still, so by the reduced mass the stretch of a bond to one of its atoms is too low, by up to about half where that atom is much the lighter. The layer is held still too, so the stretch of a heavy atom's bond to one of its light atoms can be several times too low. The layer's copies are spectators, and whatever the equation names is added to them. Every structure has that same count, which stay whole on the slab but are arranged anew, and its energy is taken against the layer alone, as its own search arranged it, which needn't be the lowest way. What is added can squeeze the spectators into the rest of a small cell, which can cost more than on a wide face at this coverage. Only a metal atom that is added, bare or in a complex, may bond to spectators, and not if one of its ligands is their like. Any other bond to one counts as another species, and so as another step. Whether such a layer would form, or last at a process's temperature, isn't tested here.", "the_layer_alone_in_rev-vdW-DF2": {"copies_by_their_bonds": {"O to 1 Al (×2)": 3, "C to 1 Al; O to 1 Al (×2)": 1}}, "known_errors": ["Against 9 binding energies of H, O and small molecules on Ru, Rh and Ir, derived from measurements, the mean absolute error was 0.33 eV (29% of the mean size) in rev-vdW-DF2, 0.49 (43%) in r²SCAN+rVV10, 0.33 (29%) in optB88-vdW and 0.29 (25%) in RPBE. In rev-vdW-DF2, all of them were too strong. RPBE's error is mostly that of NH₃ and two alkanes, which it binds too weakly or not at all. In rev-vdW-DF2, 7 differences between them of over 0.2 eV (0.61 on average) were 25% off, and 100% had the right sign. So rev-vdW-DF2 missed our pass mark (0.2 eV and 25%, with differences under 50% off and 85% right in sign). Trends between faces are barely tested. No measured case had a halogen, a precursor or a large ligand, or was on Mo or a compound.", "That check is of clean faces. Among spectators only two values were checked, water's binding among O on Ru and CO's barrier to burning among O on Rh (with 0.44 of a layer, against the measured 0.5), and the mean absolute error was 0.18 eV (20% of the mean size) in rev-vdW-DF2, 0.33 (37%) in r²SCAN+rVV10, 0.18 (21%) in optB88-vdW and 0.27 (30%) in RPBE. These are too few for a pass.", "A lower arrangement may exist. A fragment that is no step's reactant has seldom had such a start.", "Of 161 random states and tops on covered faces, a search twice as long from another seed found one lower by over 0.1 eV for 29 (18%), by 1.12 eV at most, and only a higher one for 25. It found one for 1 of the 2 that had none.", "In 14 random cases with no spin in the narrower cells, VASP's r²SCAN+rVV10 gave the saddles' heights over their two ends within 0.008 eV of this program's on average (1.0% of their mean size), and 0.04 eV at worst."], "search": "The learned potential PET-MAD relaxed 68 starts, and then 32 changes to the lowest. Some were set aside, as a spectator broke up (9 starts); it bonded to a spectator (1 start). Another learned potential relaxed the lowest again. DFT relaxed 4 of the proposed structures.", "reaction": "0.5 H2(g) → H*", "its_energy_eV": {"covered": {"rev-vdW-DF2": -0.28, "r²SCAN+rVV10": -0.22, "optB88-vdW": -0.33, "RPBE": -0.27, "range": "0.11 eV, 40% of their mean size (0.11 eV without RPBE)", "signs": "agree"}, "clean": {"rev-vdW-DF2": -0.19, "r²SCAN+rVV10": -0.1, "optB88-vdW": -0.25, "RPBE": -0.16}}, "rise_from_the_clean_face_eV": {"rev-vdW-DF2": -0.09, "r²SCAN+rVV10": -0.12, "optB88-vdW": -0.08, "RPBE": -0.11, "range": "0.04 eV, of values near zero (0.04 eV without RPBE)", "signs": "agree"}, "in_rev-vdW-DF2": {"bonded": "H to 1 Al", "bonded_on_the_clean_face": "H to 1 Al", "bonds_to_the_slab_Å": {"H1–Al(s)": [1.64]}, "bader_charge_e": -0.75, "work_function_eV": {"the_layer_alone": 2.97, "with_it": 3.07}, "wavenumbers_cm-1": "537 583 1630", "to_the_nearest_spectators_Å": ["H1–H(l) 2.13", "H1–H(l) 2.31", "H1–C(l) 2.92"], "structure_Å": "H1 0.00 0.00 1.72; Al(s) 0.01 0.00 0.08; H(l) 0.16 -1.77 2.89; H(l) -1.95 0.02 2.96; C(l) 2.10 1.61 2.96"}, "notes": ["Some of the clean face's values are from a cell of another width."], "run_times": ["a search for a fragment's layers with the learned potential PET-MAD (266 atoms): 10,473 s on 16 vCPUs (AMD EPYC).", "anneals by molecular dynamics, and relaxations with a learned potential, and not DFT (182 atoms): 135 s on one shared H100.", "relaxations with a learned potential, and not DFT, 2 runs (182 to 183 atoms): 2 s each on one shared H100.", "rev-vdW-DF2 relaxation of a slab in our DFT code, 9 runs (182 to 183 atoms): 181 to 1,521 s each on 16 vCPUs (AMD EPYC, Intel Xeon).", "rev-vdW-DF2 single point on a slab in our DFT code, with a search for lower electronic states, 5 runs (182 to 183 atoms): 48 to 1,594 s each on 16 vCPUs (AMD EPYC, Intel Xeon).", "a search for a fragment's poses with the learned potential PET-MAD (127 atoms): 40 s on 16 vCPUs (AMD EPYC).", "a search for a fragment's poses among spectators with the learned potential PET-MAD (183 atoms): 697 s on 16 vCPUs (AMD EPYC).", "r²SCAN+rVV10 single point on a slab in our DFT code, with a search for lower electronic states, 2 runs (182 to 183 atoms): 230 to 289 s each on 16 vCPUs (AMD EPYC).", "optB88-vdW single point on a slab in our DFT code, with a search for lower electronic states, 2 runs (182 to 183 atoms): 141 to 203 s each on 16 vCPUs (AMD EPYC, Intel Xeon).", "RPBE single point on a slab in our DFT code, with a search for lower electronic states, 2 runs (182 to 183 atoms): 89 to 90 s each on 16 vCPUs (AMD EPYC).", "rev-vdW-DF2 force constants of an adsorbate by finite differences in our DFT code (183 atoms): 153 s on 16 vCPUs (AMD EPYC)."]}